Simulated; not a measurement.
{"formula": "Bi2W2O9", "space_group": "Pbcn", "property": "point defect", "of": {"defect": "N on O's site", "site": ["O", "8d", 0.0879, 0.4695, 0.9937]}, "method": {"name": "r²SCAN supercell at one k-point, searched from several starting structures in PBEsol, corrected for its size, and set against HSE06's band edges", "program": "VASP 6.6.1, with our DFT code for the band edges and the permittivity, and pydefect 0.10.1 for the correction", "known_error": "Twenty-four acceptors' levels were 0.26 eV from measured ones on average, and mostly too deep; formation energies were 0.5 eV off for Schottky and Frenkel pairs, nearly all in halides, and a like calculation of neutral oxygen vacancies was 0.8 eV off."}, "notes": ["Its structure at a charge of +1 isn't described here, and may differ by bonds that are broken or made. Only the nearest neighbours are listed, so longer bonds may be left out. In such a compound of Bi and W, HSE06's gap may be too wide as well as too narrow, and the levels' depths err with it. The edges' error also passes into the formation energies of charged states, and of those with a shallow or localised carrier."], "caution": "Some of these results are doubtful; see the notes after them.", "values": {"host_band_gap_eV": 3.57, "stable_charges": null, "transition_levels": [{"charges": "+3/+2", "above_valence_band_eV": 0.85, "below_conduction_band_eV": 2.71}, {"charges": "+2/+1", "above_valence_band_eV": null, "below_conduction_band_eV": null}, {"charges": "+1/-1", "above_valence_band_eV": null, "below_conduction_band_eV": null}], "formation_energy_with_fermi_level_at_valence_band_top_eV": {"+3": -0.29, "+2": 0.56, "+1": null, "0": 3.31, "-1": 4.5}, "formation_energy_with_fermi_level_in_mid_gap_eV": 2.72, "growth_for_these_energies": {"favours_the_defect": "most", "chemical_potentials_from_elements_at_0_K_eV": {"N": -1.03, "O": -2.47}, "in_equilibrium_with": ["elemental Bi", "N₂ gas at 1000 K and 1 bar", "solid WO₃ from the Materials Project"]}, "unpaired_electrons": {"+3": 0, "+2": 1, "+1": 0, "-1": 0}, "capture_of_a_carrier": {"charge_before": 0, "captures": "electron", "zero_phonon_line_eV": 2.38, "relaxation_energy_eV": 0.88, "mean_phonon_energy_meV": 72, "huang_rhys_factor": 12.2, "classical_barrier_to_nonradiative_capture_eV": 0.64, "emission_peak_if_radiative_eV": 1.5, "emission_width_at_300_K_eV": 0.63}}, "structure": {"cell": {"a": 23.837, "b": 5.437, "c": 5.458}, "sites": [["Bi", "8d", 0.1963, 0.2282, 0.134], ["W", "8d", 0.0764, 0.2543, 0.6666], ["O", "4c", 0, 0.6911, 0.25], ["O", "8d", 0.0655, 0.0423, 0.4256], ["O", "8d", 0.0879, 0.4695, 0.9937], ["O", "8d", 0.1514, 0.1809, 0.7269], ["O", "8d", 0.2498, 0.0121, 0.414]], "relaxed_in": "r²SCAN", "starting_structure": "a measured one from the Crystallography Open Database"}, "ground_state": {"method": "r²SCAN", "program": "our DFT code", "energy_above_hull_meV_per_atom": 0, "magnetic_order": "none"}, "notes_on_the_results": {"notes": ["Charges from +3 to −1 were calculated, in a supercell of 208 atoms whose images lie 10.9 Å apart. There, at one mean-value k-point, away from Γ, VASP relaxed 23 defect structures with PBEsol, and then, with r²SCAN, the best at each charge that the defect held. A relaxation stops, often at its first step in the second functional, once it is predicted to gain under 4 meV more in the first or 8 meV in the second, and that gain is counted. One that runs out of steps may have up to 50 meV left. The size correction (after Kumagai and Oba) uses a static permittivity of 31 to 56 by axis. Of three sites it is on the one that is lowest at a charge of −1, by 0.16 and 0.22 eV in PBEsol. Its other charges were started only there, and on another site its levels may differ. Of the five sites that O has, only three were calculated.", "Aligned by the mean electrostatic potential, HSE06's valence-band top lies 0.51 eV below r²SCAN's, and its conduction-band bottom 0.33 eV above r²SCAN's, whose gap is 2.73 eV with the supercell's settings. These values leave out spin–orbit coupling, which narrows the ground state's gap by 0.09 eV. Unless it is said below, a deep level stays put while those edges move, so its depth changes by that edge's shift.", "At a charge of −1, it has 2 W at 1.76 to 2.07 Å, where O had 2 W at 1.79 to 2.15 Å. At a charge of +2, with one unpaired electron and 77% of the atoms' spin on one N and one O, it has 1 O at 1.33 Å and 1 W at 2.10 Å, where O had 2 W at 1.79 to 2.15 Å (of which 1 W is now 2.10 Å away), and one O atom has moved 1.5 Å towards the defect's site. At a charge of +3, it has 1 O at 1.25 Å and 1 W at 2.17 Å, where O had 2 W at 1.79 to 2.15 Å (of which 1 W is now 2.20 Å away), and one O atom has moved 1.8 Å towards the defect's site.", "At a charge of 0 the defect can capture an electron from the conduction-band bottom, which frees 2.38 eV. The atoms then move, by 2.9 amu^½ Å in mass-weighted distance, and give 0.88 eV to phonons, so the emission peaks at 1.50 eV. Of that relaxation, 0.15 eV is the correction for the cell's size, mostly for the ions' polarisation beyond it. The motion and its forces are only those within the cell. By the forces that set off that motion, the phonons' mean energy is 72 meV, and so the Huang–Rhys factor is 12. That makes the band 0.59 eV wide at half its height in the cold, and 0.63 eV at 300 K. The two states' parabolas cross 0.64 eV up, which is the classical barrier to capture without light. Any error in HSE06's gap passes into these energies. This capture is at the level (0/−1), 1.19 eV above the valence-band top and 2.38 eV below the conduction-band bottom. That isn't among the levels above, since the state at a charge of 0 misses being stable by 0.12 eV where it comes nearest. In that state, with one unpaired electron and 49% of the atoms' spin on one N, it has 2 W at 1.85 to 2.12 Å, where O had 2 W at 1.79 to 2.15 Å. Stiff modes rule the phonons' mean energy, so the Huang–Rhys factor is a lower bound. The electron is taken from its band's edge, though by this method it first traps itself in this crystal, by perhaps 0.20 eV, which would lower the zero-phonon line by as much. In our tests in GaN, this method's emission peaks were 0.15 to 0.9 eV too low.", "The closed shell at a charge of +1 came out unstable beside a stable open one, from whose structure it wasn't started. So a lower form or spin of it may have been missed, and its energy and levels aren't settled.", "These numbers aren't settled, and are only for information. The charges that came out stable are +3, +2 and −1. With the Fermi level at the valence-band top, the formation energy came out at 2.11 eV at a charge of +1. Counted from the valence-band top, the runs put the level (+2/−1) at 1.31 eV.", "N₂ and O₂ are taken as no richer than at 1000 K and 1 bar, and all else is at 0 K. With the Fermi level less than 0.10 eV above the valence-band top its energy is below zero, so it would form until it had pushed the Fermi level back.", "The remaining notes are on the crystal's structure and ground state.", "Without spin–orbit coupling, a wide gap in r²SCAN of an oxide of Bi is typically within about 10% of the measured edge of absorption."]}, "run_times": {"this_property": ["Our DFT code, r²SCAN single point (52 atoms, 18 k-points): 34 s on 4 vCPUs (AMD EPYC).", "Our DFT code, HSE06 single point with band energies (52 atoms, 18 k-points, bands at 4 k-points): 5.3 min on 32 vCPUs (AMD EPYC).", "Our DFT code, r²SCAN single point with band energies (52 atoms, 30 k-points, bands at 4 k-points): 18 s on 16 vCPUs (AMD EPYC).", "Our DFT code, r²SCAN DFPT Γ-point phonons, permittivity and Born charges with their ground state (52 atoms, 24 k-points, further k-points of its own for the field's response): 6.8 min on 16 vCPUs (AMD EPYC).", "pydefect, finite-size charge corrections, 35 runs: 2 to 6 s each on 4 vCPUs, summing to 2.3 min.", "Its runs, timed or not, include those on the perfect crystal, and any on an element, but not those behind its hull of competing phases."]}}